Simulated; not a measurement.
{"formula": "Ta2O5", "space_group": "C2/c", "property": "vacancy", "of": {"defect": "O vacancy", "site": ["O", "8f", 0.1102, 0.4453, 0.9751], "charge": 0}, "method": {"name": "r²SCAN supercell, relaxed in a fixed cell", "program": "dft", "known_error": "In 25 pure metals the vacancy's energy was 0.3 eV from the measured one on average and up to 1.1 eV off, and O's in twelve oxides 0.8 eV and up to 1.9; no alloy or metallic compound was checked, and of magnetic compounds only two oxides, whose O vacancies were 0.3 and 0.9 eV too high."}, "notes": ["It is in a supercell of 84 atoms that repeats every 10.4 Å.", "In the compound the chemical potential of O is at most its element's, and wherever it is lower, the vacancy costs less by as much.", "Only the neutral defect was calculated, though in a crystal with a gap a charged one may cost less.", "An element's sites are numbered in the order in which the structure lists them.", "The values leave out spin–orbit coupling.", "The remaining notes are on the crystal's structure and ground state.", "In a wide-gap oxide of Ti, V, Nb, Ta, Mo or W, the gap in r²SCAN is typically 0 to 15% below the measured edge of absorption, by our tests."], "structure": {"cell": {"a": 12.82, "b": 4.867, "c": 5.534, "beta": 103.83}, "sites": [["Ta", "8f", 0.1402, 0.2463, 0.2654], ["O", "4e", 0, 0.1031, 0.25], ["O", "8f", 0.1102, 0.4453, 0.9751], ["O", "8f", 0.2049, 0.0706, 0.6275]], "relaxed_in": "r²SCAN", "starting_structure": "a calculated one from the Open Quantum Materials Database"}, "values": {"formation_energy_with_its_atom_put_in_its_element_eV": 6.63, "the_same_with_no_atom_moved_eV": 6.88, "element_as": "O₂ molecules", "change_of_net_moment_muB": 0.0}, "ground_state": {"method": "r²SCAN", "program": "dft", "energy_above_hull_meV_per_atom": 0, "magnetic_order": "none"}, "notes_on_the_results": {"notes": ["Of the sites that DFT relaxed, the cheapest is O2.", "Relaxing moves the nearest atoms: 2 Ta by 0.17 to 0.60 Å outwards. The distances that shorten by 0.4 Å or more, to under 3.6 Å, are 1 Ta–Ta from 3.66 to 2.98 Å, 1 O–Ta from 3.61 to 3.13 Å and 1 O–Ta from 3.95 to 3.44 Å.", "The crystal's gap in r²SCAN is 3.67 eV, and the vacancy leaves 2.0 electrons in it, about 2.9 eV above the valence band.", "A learned potential (PET-OMat) gave DFT its first guesses, and found no other low minimum by pushing the atoms around this vacancy. From the undistorted crystal, DFT reached the same energy. Also relaxed: O1, 0.19 eV higher (its largest move is Ta's 0.14 Å and its highest filled level lies about 2.2 eV above the valence band); O3, 0.19 eV higher (its largest move is O's 0.10 Å and its highest filled level lies about 2.6 eV above the valence band)."]}, "run_times": {"this_property": ["The learned potential PET-OMat, relaxations of a supercell with a vacancy (83 atoms, 3 defect positions): 66 s on 16 vCPUs (AMD EPYC).", "r²SCAN relaxation in a fixed cell, 3 runs (9 k-points): from 12 s (84 atoms, 4 steps) to 44 s (83 atoms, 20 steps) on one H100 GPU, summing to 89 s.", "r²SCAN relaxation in a fixed cell, 2 runs (83 atoms, 9 k-points): 4.6 min (11 steps) and 10 min (16 steps) on 16 vCPUs (Intel Xeon 6975P-C).", "r²SCAN single point, 9 runs (83 atoms): from 3 s (9 k-points) to 17 s (9 k-points, spin-polarised) on one H100 GPU, summing to 82 s.", "r²SCAN single point, 3 runs (83 atoms, 9 k-points): from 35 s to 3.6 min (spin-polarised) on 16 vCPUs (Intel Xeon), summing to 6.9 min.", "r²SCAN single point, 2 runs (14 atoms): 5 s (96 k-points) and 15 s (54 k-points) on 4 vCPUs (Intel Xeon).", "Together these used 6.0 vCPU-hours and 2.8 min of an H100.", "Its runs, timed or not, include those on the perfect crystal, but not any shared ones behind its element's energy."]}}